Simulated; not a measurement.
{"formula": "MgZn2Te3", "space_group": "Cc", "property": "dielectric response", "method": {"name": "r²SCAN perturbation theory for the field, and r²SCAN+rVV10 finite displacements for the vibrations, at 0 K", "program": "dft", "known_error": "In our tests against measurements, in r²SCAN, electronic permittivities of main-group and closed-shell compounds were typically 4% too high (65 crystals), and static ones under 20 were 4% off (85, mostly measured at room temperature)."}, "notes": ["The indices and the reflectance, at normal incidence, hold well below the gap and above the vibrations, and the polarisability is by Clausius and Mossotti's relation. A single permittivity is a mean over directions, and the single index and the reflectance follow from the mean electronic permittivity. The principal indices are listed lowest first, and the birefringence is their spread.", "Tensors have x along a and y in the plane of a and b, and a Born tensor is that of the atom at its site's listed position, with a row for each direction of the field. An element's sites are numbered in the structure's order.", "The listed frequencies are harmonic, at Γ and transverse, with each degenerate set given once. Stability away from Γ wasn't calculated.", "The static permittivity is for a cell that keeps its shape, so it leaves out any part from a piezoelectric strain.", "The values leave out spin–orbit coupling.", "The remaining notes are on the crystal's structure and ground state.", "The gap in r²SCAN+rVV10 is typically 20 to 30% too narrow, by our tests.", "With spin–orbit coupling a gap in r²SCAN+rVV10 is usually too narrow, so it needn't be nearer the real one than the gap without."], "structure": {"cell": {"a": 7.594, "b": 13.187, "c": 7.57, "beta": 109.24}, "sites": [["Mg", "4a", 0, 0.0854, 0], ["Zn", "4a", 0.0005, 0.2537, 0.4993], ["Zn", "4a", 0.0011, 0.417, -0.0005], ["Te", "4a", 0.3681, 0.4094, 0.1139], ["Te", "4a", 0.3702, 0.2424, 0.6284], ["Te", "4a", 0.3875, 0.082, 0.1295]], "relaxed_in": "r²SCAN+rVV10", "starting_structure": "a calculated one from the Alexandria database"}, "values": {"static_permittivity": 9.22, "electronic_permittivity": 6.72, "ionic_permittivity": 2.5, "refractive_index": 2.59, "principal_refractive_indices": [2.588, 2.589, 2.599], "birefringence": 0.011, "reflectance_below_the_gap": 0.196, "electronic_polarisability_Å3_per_formula_unit": 28.0, "static_permittivity_tensor": [[9.21, 0, 0], [0, 9.19, 0], [0, 0, 9.25]], "electronic_permittivity_tensor": [[6.71, 0, -0.02], [0, 6.7, 0], [-0.02, 0, 6.75]], "born_charges_e": [{"site": "Mg", "mean": 1.92, "tensor": [[1.92, -0.01, 0.07], [-0.01, 1.97, -0.11], [0.06, 0.09, 1.86]]}, {"site": "Zn1", "mean": 2.03, "tensor": [[2.0, 0.08, 0.1], [-0.16, 2.04, -0.08], [0.1, 0.09, 2.06]]}, {"site": "Zn2", "mean": 2.02, "tensor": [[2.05, 0.1, -0.14], [-0.14, 1.97, -0.02], [-0.14, 0.01, 2.04]]}, {"site": "Te1", "mean": -2.0, "tensor": [[-2.05, 0.06, 0], [0.04, -2.07, -0.06], [-0.05, -0.02, -1.88]]}, {"site": "Te2", "mean": -1.99, "tensor": [[-1.99, 0.08, -0.09], [0.04, -1.94, -0.07], [-0.09, 0.01, -2.05]]}, {"site": "Te3", "mean": -1.97, "tensor": [[-1.93, 0.03, 0.07], [0, -1.97, -0.04], [0.12, 0, -2.03]]}], "infrared_active_frequencies_cm-1": [41, 41, 53, 54, 60, 63, 75, 75, 79, 80, 119, 121, 128, 129, 132, 165, 167, 168, 169, 171, 172, 173, 174, 176, 177, 180, 180, 250, 253, 256, 258, 258, 267], "permittivity_that_each_adds": [0.0, 0.0, 0.0, 0.0, 0.0, 0.02, 0.01, 0.02, 0.0, 0.01, 0.0, 0.0, 0.0, 0.0, 0.0, 0.05, 0.05, 0.0, 0.17, 0.09, 0.32, 0.0, 0.16, 0.27, 0.36, 0.06, 0.12, 0.19, 0.05, 0.07, 0.21, 0.26, 0.01], "other_optical_frequencies_cm-1": [], "highest_polar_longitudinal_frequency_cm-1": 276}, "ground_state": {"method": "r²SCAN+rVV10", "program": "dft", "energy_above_hull_meV_per_atom": 15, "magnetic_order": "none"}, "notes_on_the_results": {"notes": ["Of the 2.50 that the ions add to the mean permittivity, 0.36 comes from the vibration at 177 cm⁻¹ (kinetic energy 60% Zn and 40% Te), 0.32 from that at 172 cm⁻¹ (78% Zn and 22% Te) and 0.27 from that at 176 cm⁻¹ (63% Zn and 37% Te). The lowest vibration that adds 0.1 or more is at 169 cm⁻¹ (60% Zn and 40% Te), and adds 0.17. The polar vibrations' mean frequency, weighted by what each adds and taken over inverse squares, is 191 cm⁻¹. That leaves out those under 165 cm⁻¹, which together add only 0.06.", "The lowest optical vibration's kinetic energy is 67% Te and 28% Zn, and the highest one's 91% Mg."]}, "run_times": {"this_property": ["r²SCAN+rVV10 finite-difference Γ-point phonons with their ground state (12 atoms, 36 k-points): 3.3 min on 16 vCPUs (AMD EPYC).", "r²SCAN DFPT permittivity and Born charges with their ground state (12 atoms, 36 k-points, 108-point k-mesh for the density and further k-points of its own for the field's response): 10 min on 4 vCPUs (Intel Xeon 6975P-C).", "Together these used 93 vCPU-minutes."]}}